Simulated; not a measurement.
{"formula": "FeGa3", "space_group": "P4_2/mnm", "property": "relaxed structure and ground state", "method": {"name": "vdW-DF-cx", "program": "VASP 6.6.1", "in_general": "The crystal is relaxed with density functional theory in VASP, a plane-wave PAW code, using vdW-DF-cx, a nonlocal van der Waals functional, with spin. DFT starts from a learned potential's guess (PET-MAD or PET-OMat) where that lies near the starting structure, and from the starting structure too where the guess goes far. A few collinear magnetic orders are tried wherever a moment survives, and the relaxation keeps the starting symmetry unless such an order lowers it. All this is at 0 K, for perfectly ordered crystals, without zero-point energy, spin–orbit coupling or a Hubbard U. VASP gives the energies, forces and stresses, and our own optimiser moves the atoms and the cell, with the stress corrected for the finite cutoff."}, "values": {"volume_Å3_per_atom": 15.57, "density_g_per_cm3": 7.07, "formation_energy_eV_per_atom": -0.25, "band_gap_eV": 0.4, "least_direct_gap_eV": 0.64, "magnetic_order": "none"}, "structure": {"cell": {"a": 6.198, "c": 6.485}, "sites": [["Fe", "4f", 0.1559, 0.1559, 0], ["Ga", "4c", 0, 0.5, 0], ["Ga", "8j", 0.3444, 0.3444, 0.2623]], "relaxed_in": "vdW-DF-cx", "starting_structure": "a measured one from the Crystallography Open Database", "before_relaxation": {"space_group": "P4_2/mnm", "cell": {"a": 6.263, "c": 6.555}, "sites": [["Fe", "4f", 0.1563, 0.1563, 0], ["Ga", "4c", 0, 0.5, 0], ["Ga", "8j", 0.3444, 0.3444, 0.262]]}}, "measured": ["Measured at an unlisted temperature: a = 6.263 Å and c = 6.555 Å (Häussermann et al., Journal of Solid State Chemistry 165, 94, 2002; COD 1534868). The relaxed volume is 3.1% smaller. In the measured cell, the relaxed fractional coordinates put every atom within 0.01 Å of its measured place."], "notes_on_the_results": {"notes": ["Relaxed FeGa₃: space group P4_2/mnm, 16 atoms in the primitive cell, 15.57 Å³ per atom, 7.07 g/cm³", "Neighbours: Fe has 8 Ga (2 at 2.34, 2 at 2.37 and 4 at 2.47 Å) and 1 Fe at 2.73 Å. Ga1 has 2 Fe at 2.34 Å (180° apart) and 8 Ga (4 at 2.80 and 4 at 2.90 Å). Ga2 has 3 Fe (1 at 2.37 and 2 at 2.47 Å) and 5 Ga (1 at 2.73, 2 at 2.80 and 2 at 2.90 Å).", "Formation energy: −0.250 eV per atom, from ferromagnetic bcc Fe (space group Im-3m) and α-Ga (space group Cmce).", "Magnetism: no moments. No lower state came from starting with parallel or opposed spins.", "Band gap (vdW-DF-cx): 0.40 eV, indirect, from a point near k = (0.5, 0.44, 0.5) to a point near k = (0, 0, 0.4). The least direct gap is 0.64 eV, at a point near k = (0, 0, 0.38). Here k is in the reciprocal axes of the conventional cell."]}, "run_times": {"this_calculation": ["VASP, vdW-DF-cx single point, 10 runs: from 38 s (16 atoms, 36 k-points, light settings) to 15 min (32 atoms, 4×4×4 k-mesh, spin-polarised, light settings) on 32 vCPUs, summing to 44 min.", "The learned potential PET-OMat, finite-difference Hessian to precondition DFT's relaxation (16 atoms): 8 s on 4 vCPUs (AMD EPYC).", "VASP, vdW-DF-cx relaxation (16 atoms, 36 k-points, 4 steps): 4.1 min on 32 vCPUs (Intel Xeon).", "VASP, vdW-DF-cx single point with band energies (16 atoms, 5×5×5 k-mesh, bands at 75 k-points): 5.0 min on 32 vCPUs (AMD EPYC).", "Together these used 28 vCPU-hours."]}}